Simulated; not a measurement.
{"fragment": "Ru(C2H4)", "formula": "RuC2H4", "face": "Ru(0001)", "about": "Part of a network of reactions for the thermal atomic layer deposition of Ru on itself. The slab was cut from the crystal at rev-vdW-DF2's lattice (a = 2.711, c = 4.276 Å), and is 6.4 Å thick, with its lowest 50% of atoms held. In rev-vdW-DF2's tests of this slab with Cl, CO and an adatom, a finer k-mesh than the energies' moved an energy of adsorption by up to 0.01 eV (0.5%), a wider cell (where the site was the same) by 0.01 eV (0.6%), and more held layers by 0.07 eV (3.3%), where the percentages are of those energies' mean size.", "method": "Plane-wave PAW DFT. rev-vdW-DF2 made the structures and vibrations, from starts that learned potentials proposed, and r²SCAN+rVV10, optB88-vdW and RPBE are single points on those structures. optB88-vdW is close kin to rev-vdW-DF2, so their agreement shows little, and RPBE has no dispersion, so it binds large fragments too weakly. A star marks what is adsorbed. Each fragment is alone in its cell on a clean face, where a film that grows is crowded and rough. Energies are electronic, with no zero-point energy unless they say so. The slab is Ru64, with its lowest 32 atoms held, in a cell of 1.02 nm² by 25 Å, with a dipole correction. Its k-mesh is 2×2 shifted for structures and 3×3 shifted for energies, which are extrapolated from a Gaussian smearing of 0.2 eV. Each energy had a search for lower electronic states. rev-vdW-DF2's also tested for a magnet, and the other methods have spin only where it found one. Free molecules and solids were relaxed in rev-vdW-DF2 too, in cells and meshes of their own, and each method has one cutoff for them and the slab. Atoms count as bonded within 1.22 times the sum of their covalent radii plus 0.1 Å, and hollows of different stacking aren't told apart. Wavenumbers are with the slab held still, so by the reduced mass the stretch of a bond to one of its atoms is too low, by up to about half where that atom is much the lighter.", "search": "The learned potential PET-MAD relaxed 48 starts, which were made by docking it at random sites. It then tried 32 changes to the lowest. Another learned potential relaxed 96 more starts. DFT relaxed 5 of the proposed structures.", "known_errors": ["Against 9 binding energies of H, O and small molecules on Ru, Rh and Ir, derived from measurements, the mean absolute error was 0.33 eV (29% of the mean size) in rev-vdW-DF2, 0.49 (43%) in r²SCAN+rVV10, 0.33 (29%) in optB88-vdW and 0.29 (25%) in RPBE. In rev-vdW-DF2, all of them were too strong. RPBE's error is mostly that of NH₃ and two alkanes, which it binds too weakly or not at all. In rev-vdW-DF2, 7 differences between them of over 0.2 eV (0.61 on average) were 25% off, and 100% had the right sign. So rev-vdW-DF2 missed our pass mark (0.2 eV and 25%, with differences under 50% off and 85% right in sign). Trends between faces are barely tested. No measured case had a halogen, a precursor or a large ligand, or was on Mo or a compound.", "In all 26 whole reactions that were checked against tabulated enthalpies (of metal halides, carbonyls and RuO₄), all four methods put the way from the gaseous precursor to the film too far uphill, by a mean 1.6 to 1.9 eV a molecule (47% to 57% of the mean size). Their spread doesn't show this error, and how it's shared among the steps is unknown.", "A random 75 early fragments were searched again, about three times as hard and from another seed. In rev-vdW-DF2 that found a state over 0.1 eV lower (3% of a mean formation energy) in 6 of them, by at most 0.8 eV. The larger ones among them had had about 50 to 65 starts on PET-MAD, where later ones have 112."], "first_starts_that_became_something_else_on_PET-MAD": {"Ru* + C2H4*": 4, "Ru(CH2CH)* + H*": 2, "RuH(CH2C)* + H*": 2, "RuH(CH2CH)*": 1}, "formation_energy_eV": {"reaction": "Ru(solid) + 2 CH4(g) → Ru(C2H4)* + 2 H2(g)", "rev-vdW-DF2": 2.27, "r²SCAN+rVV10": 2.27, "optB88-vdW": 2.32, "RPBE": 3.11, "range": "0.84 eV, 34% of their mean size (0.05 eV without RPBE)", "signs": "agree"}, "in_rev-vdW-DF2": {"bonded": "Ru to 3 Ru; C to 3 Ru", "bonds_to_the_slab_Å": {"Ru1–Ru(s)": [2.37, 2.37, 2.56], "C5–Ru(s)": [2.17, 2.41, 2.42]}, "own_bonds_Å": {"Ru1–C2": 2.08, "C2–H3": 1.11, "C2–H4": 1.11, "C2–C5": 1.51, "C5–H6": 1.14, "C5–H7": 1.14}, "bader_charge_e": -0.29, "bader_charges_e": {"Ru1": 0.11, "C2": -0.18, "H3": 0.03, "H4": 0.03, "C5": -0.29, "H6": 0.01, "H7": 0.01}, "work_function_eV": {"clean": 5.3, "with_it": 4.54}, "d_band_centre_of_the_bonded_atoms_when_clean_eV": -1.46, "largest_move_of_a_slab_atom_Å": 0.15, "wavenumbers_cm-1": "100 115 155 182 211 272 373 436 572 649 911 984 1007 1133 1173 1242 1338 2551 2588 2854 2930", "poses_and_their_eV_above_it_on_the_structures_mesh": [["Ru to 3 Ru", -0.02], ["Ru to 3 Ru; C to 3 Ru", 0.0], ["Ru to 3 Ru; C to 3 Ru; H to 1 Ru", 0.22]], "structure_Å": "Ru1 0.00 0.00 1.80; C2 -1.66 -0.96 2.62; H3 -2.04 -0.12 3.24; H4 -1.12 -1.70 3.24; C5 -2.76 -1.59 1.79; H6 -2.86 -2.69 2.04; H7 -3.76 -1.13 2.04; Ru(s) -1.62 -0.94 0.06; Ru(s) 1.30 -0.94 0.06; Ru(s) -0.16 1.60 0.07; Ru(s) -2.86 -3.22 0.01; Ru(s) -4.21 -0.87 0.02"}, "run_times": ["a search for a fragment's poses with the learned potential PET-MAD (71 atoms): 176 s on 16 vCPUs (AMD EPYC).", "relaxations with a learned potential, and not DFT (71 atoms): 19 s on one shared H100.", "rev-vdW-DF2 relaxation of a slab, 6 runs (64 to 71 atoms): 29 to 138 s each on 16 vCPUs (AMD EPYC).", "rev-vdW-DF2 single point on a slab, with a search for lower electronic states, 4 runs (64 to 71 atoms): 18 to 319 s each on 16 vCPUs (AMD EPYC).", "r²SCAN+rVV10 single point on a slab, with a search for lower electronic states, 2 runs (64 to 71 atoms): 115 to 167 s each on 16 vCPUs (AMD EPYC).", "optB88-vdW single point on a slab, with a search for lower electronic states, 2 runs (64 to 71 atoms): 35 to 63 s each on 16 vCPUs (AMD EPYC).", "RPBE single point on a slab, with a search for lower electronic states, 2 runs (64 to 71 atoms): 31 to 37 s each on 16 vCPUs (AMD EPYC).", "rev-vdW-DF2 force constants of an adsorbate by finite differences in the DFT code, 2 runs (71 atoms): 217 to 325 s each on 16 vCPUs (AMD EPYC)."]}